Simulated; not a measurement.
{"formula": "Ba3CaTe4", "space_group": "P2/c", "property": "Bader charges", "method": {"name": "r²SCAN+rVV10, with Bader's analysis of the density", "program": "our DFT code", "known_error": "In our tests on over 100 crystals, our DFT code's and VASP's mean charges of an element differed by 0.01 e in the median, and by about 0.3 e at most, in perchlorates, where our DFT code's match a calculation with all the electrons."}, "notes": ["A Bader charge is not an oxidation state: in a salt it's usually smaller, and in an alloy it also counts how the atoms share the space.", "Our own script averages the atoms' charges, and gives any maximum of the density on a bond between two like atoms of a non-metal or metalloid to those atoms.", "The values leave out spin–orbit coupling.", "The remaining notes are on the crystal's structure and ground state.", "The gap in r²SCAN+rVV10 is typically 20 to 30% too narrow, by our tests.", "With spin–orbit coupling a gap in r²SCAN+rVV10 is usually too narrow, so it needn't be nearer the real one than the gap without."], "values": {"mean_charges_e": {"Ba": 1.4, "Ca": 1.51, "Te": -1.43}, "mean_basin_volumes_Å3": {"Ba": 29.2, "Ca": 16.1, "Te": 54.8}}, "structure": {"cell": {"a": 8.405, "b": 9.714, "c": 8.397, "beta": 109.51}, "sites": [["Ba", "2e", 0, 0.1229, 0.25], ["Ba", "2e", 0, 0.6278, 0.25], ["Ba", "2f", 0.5, 0.3727, 0.25], ["Ca", "2f", 0.5, 0.8784, 0.25], ["Te", "4g", 0.2574, 0.3654, 0.51], ["Te", "4g", 0.2686, 0.1156, 0.9981]], "relaxed_in": "r²SCAN+rVV10", "starting_structure": "a calculated one from the Alexandria database"}, "ground_state": {"method": "r²SCAN+rVV10", "program": "our DFT code", "energy_above_hull_meV_per_atom": 31, "magnetic_order": "none"}, "run_times": {"this_property": ["Our DFT code, r²SCAN+rVV10 single point with Bader charges (16 atoms, 60 k-points): 23 s on 16 vCPUs (AMD EPYC)."]}}